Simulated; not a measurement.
{"formula": "LaCoGa2", "space_group": "Cmmm", "property": "plasma frequency and Fermi velocity", "method": {"name": "r²SCAN", "program": "The DFT code and BoltzTraP2 26.3.1", "known_error": "In our tests on 28 metals, its plasma frequencies missed the measured ones by 13% in the median and were mostly too high, most of all in the magnets Fe and FeSn, at 1.7 and 2.6 times the measured."}, "notes": ["BoltzTraP2 interpolated the bands from 1370 irreducible k-points. The sums over the Fermi surface are at 300 K, without spin–orbit coupling. The plasma frequency is Drude's, unscreened. All electrons are taken to have one mean free path λ, which isn't calculated. Correlations that make electrons heavier are left out.", "These are the figures of the magnetic order that is given, and can change much with that order.", "The remaining notes are on the crystal's structure and ground state.", "r²SCAN puts the magnetic metals Cr, Fe and Co too low in energy beside many of their compounds, so one that has been made can seem unstable, most of all where that element is among its competing phases.", "r²SCAN can give a metal moments that are too large, or that the real one lacks, and can choose the wrong order."], "caution": "The crystal's structure or ground state is in some doubt; see the notes after the results.", "structure": {"cell": {"a": 4.244, "b": 17.671, "c": 4.26}, "sites": [["La", "4i", 0, 0.3567, 0], ["Co", "4j", 0, 0.0696, 0.5], ["Ga", "2a", 0, 0, 0], ["Ga", "2c", 0.5, 0, 0.5], ["Ga", "4j", 0, 0.2074, 0.5]], "relaxed_in": "r²SCAN", "starting_structure": "a calculated one from the Alexandria database"}, "values": {"plasma_frequency_eV": 1.53, "rms_fermi_velocity_1e5_m_per_s": 1.69, "resistivity_times_mean_free_path_1e-16_ohm_m2": 39.8, "lowest_plasma_frequency_eV": 1.25, "highest_plasma_frequency_eV": 1.86, "resistivity_times_mean_free_path_along_best_axis_1e-16_ohm_m2": 28.6, "resistivity_times_mean_free_path_along_worst_axis_1e-16_ohm_m2": 51.6}, "ground_state": {"method": "r²SCAN", "program": "dft", "energy_above_hull_meV_per_atom": 101, "magnetic_order": "antiferromagnetic"}, "notes_on_the_results": {"notes": ["The plasma frequency is 1.86 eV along c, 1.40 along a and 1.25 along b, with a root mean square of 1.53. On their own k-mesh, these sums have 0.63 states per eV and atom at the Fermi level.", "The resistivity times λ is 28.6 × 10⁻¹⁶ Ω m² along c, 47.4 along a and 51.6 along b, with a harmonic mean of 39.8.", "The remaining notes are on the crystal's structure and ground state.", "In its magnetic order, a distortion strains the crystal by up to 0.4% and shifts atoms by up to 0.02 Å, which is averaged out in the structure that is given."]}, "run_times": {"this_property": ["r²SCAN single point with band energies, 9 runs (16 atoms, 288 k-points, spin-polarised): from 49 s (bands at 77 k-points) to 2.0 min (bands at 320 k-points) on 16 vCPUs (AMD EPYC), summing to 14 min.", "BoltzTraP2, band interpolation and Boltzmann transport, 4 runs (16 atoms, 16 bands): from 3 s (77 irreducible k-points) to 10 s (1,370 irreducible k-points) on 4 vCPUs (AMD EPYC), summing to 22 s.", "Together these used 3.8 vCPU-hours."]}}